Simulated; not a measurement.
{"formula": "La2PtTe", "space_group": "P6_3/mmc", "property": "optical response and colour of a metal", "method": {"name": "r²SCAN+rVV10", "program": "dft", "known_error": "In our tests on 21 metals, its reflectance near 633 nm missed the measured one by 4 percentage points in the median, but by 19 to 28 in copper, TiN and AuAl₂, and in an earlier test by 38 in VN."}, "notes": ["The spectrum is that of independent particles, without local fields or spin–orbit coupling. The free electrons' damping isn't calculated, but taken as 0.1 eV. The transitions between bands are smeared by 0.1 eV, and their lifetimes, which would smooth peaks and dips, are left out.", "A reflectance is a flat surface's at normal incidence, and the colour is that of its mirror reflection in daylight. They and ε are means over polarisations. The film is free-standing and has that mean ε, and the sunlight is AM1.5G. The sphere is far smaller than the wavelength, and a value for a range is a mean over photon energy. The dip is the lowest clear local minimum from 390 to 750 nm, and its place is only rough.", "r²SCAN+rVV10 misplaces the f levels of La, so the transitions from or to them are unreliable.", "The lowest plasmon is taken as the first energy at which ε₁ rises through zero with an ε₂ under 2, or under 5 if that zero is sharp. The strongest peak of energy loss can lie far higher. Over 8 eV ε₁ often grazes zero, so the plasmon can be many eV wide, and another zero could have counted. Its energy hasn't been tested against measurement."], "caution": "The crystal's structure or ground state is in some doubt; see the notes after the results.", "values": {"unscreened_plasma_energy_of_free_electrons_eV": 1.55, "least_unscreened_plasma_energy_over_polarisations_eV": 1.02, "polarisation_of_plasmon_and_onset": "across c", "lowest_plasmon_eV": 12.52, "interband_onset_eV": null, "reflectance_percent": {"450 nm": 33, "550 nm": 24, "633 nm": 29, "650 nm": 29}, "permittivity_at_633_nm": {"ε1": 2.8, "ε2": 8.0}, "dip_in_reflectance": {"wavelength_nm": 560, "reflectance_percent": 23}, "interband_ε2": {"0.5 eV": 73, "0.75 eV": 24, "1 eV": 12, "1.25 eV": 13, "1.5 eV": 10, "2 eV": 7.3, "3 eV": 9.1, "5 eV": 7.2}, "colour_CIELAB": {"L*": 58, "a*": 8, "b*": -10, "C*": 12}, "sunlight_absorbed_by_an_opaque_piece_percent": 58, "daylight_through_a_10_nm_film_percent": 59, "width_of_hyperbolic_range_eV": 0.12, "absorption_of_a_small_sphere_in_water_um2_per_um3": {"400 to 700 nm": 11, "700 to 1350 nm": 11}, "mean_interband_ε2_from_800_to_2500_nm": 22}, "structure": {"cell": {"a": 4.269, "c": 15.658}, "sites": [["La", "4f", "1/3", "2/3", 0.6063], ["Pt", "2a", 0, 0, 0], ["Te", "2c", "1/3", "2/3", 0.25]], "relaxed_in": "r²SCAN+rVV10", "starting_structure": "a calculated one from the Alexandria database"}, "ground_state": {"method": "r²SCAN+rVV10", "program": "dft", "energy_above_hull_meV_per_atom": 45, "magnetic_order": "none"}, "notes_on_the_results": {"notes": ["The free electrons' plasma energy is 1.55 eV (1.8 across c and 1.0 along c). The plasmon is given for light polarised across c, where the crystal conducts best. That polarisation's ε₁ first rises through zero at 0.13 eV, but with an ε₂ of 179 that is too damped to count as a plasmon. The lowest zero that is sharp, or has little loss, is the plasmon at 12.52 eV.", "Up to 8 eV, the mean ε₂ of the transitions between bands has a local peak of 16 at 3.3 eV. For light polarised across c, the ε₂ of the transitions between bands is already over 1 at 0.3 eV, the lowest energy that is looked at, so no onset is given. A clear window, in which it stays under 1 just above the plasmon, is looked for only where the plasmon lies under 5 eV.", "At 633 nm, by axis, ε is 3.2 + 3.8i across c and 2.1 + 16i along c. Depending on the polarisation, it reflects 19% across c and 48% along c, a contrast of 29 points.", "Between 0.5 and 5 eV, a small sphere of it in water absorbs with its most prominent peak at 1.57 eV, where its cross-section for each volume is 19 μm² per μm³ and ε is −1.6 + 5.9i for the polarisation that absorbs most. By 5 eV that cross-section has risen further, to 59. The sphere's plasmon needs ε₁ near −3.5 and a small ε₂.", "From 0.80 eV to 0.92 eV the crystal is hyperbolic: ε₁ is negative for one polarisation and positive for another, and in both larger in size than ε₂. The loss matters least at 0.90 eV, where ε is −16 + 14i across c and 13 + 12i along c. Its lower end is set by the positive ε₁, and just beyond it ε is 12 + 12i along c. Its upper end is set by the negative ε₁, and just beyond it ε is −13 + 13i across c.", "The remaining notes are on the crystal's structure and ground state.", "Another structure of this formula, one from Alexandria in space group R-3m, lies 11 meV per atom below the crystal."]}, "run_times": {"this_property": ["r²SCAN+rVV10 single point with independent-particle optics (8 atoms, 300 k-points, 182 bands, k·p interpolation between the k-points): 1.8 min on 4 vCPUs (Intel Xeon)."]}}